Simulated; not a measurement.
{"material": "amorphous Si₈₉Sr₁₁ oxynitride with 63% N", "family": "silicate glasses and oxynitrides", "design": {"base": "Si", "second": "Sr", "second_percent": 11, "third": null, "third_percent": 0, "fourth": null, "fourth_percent": 0, "nitrogen": 63}, "nominal_atomic_percent": {"N": 37.15, "O": 21.82, "Si": 36.52, "Sr": 4.51}, "method": "One cell of this glass, which learned potentials quenched from the melt and DFT then relaxed. One cell's values scatter about the glass's. Springs kept the hot anions from pairing. So fast a quench leaves more disorder than a real glass has, and the composition may really crystallise or unmix. VASP then calculated the cells in r²SCAN+rVV10 at one k-point, without spin. A cell counts as relaxed if no force is over 0.15 eV/Å. A learned potential proposes how the ions follow a strain or a field, and directions in which it slides are pinned. That can leave one cell's modulus a fifth too high. The moduli are Voigt's averages, an upper bound. Neighbours are counted within 1.32 times the cation's usual distance to its three nearest anions, and their means are over the cations. The mean bond length averages each kind of bond's median. The formation energy is from the elements' crystals and molecules, whose runs had their own cutoff and k-meshes, with no correction. The electrons' responses are plain r²SCAN's. The spectrum is of independent electrons on a finer mesh, with the empty bands raised by HSE06's shift. Tauc's line is fitted where α is 30,000 to 200,000 per cm, and no gap is given where it ends well below the cells' lowest transitions. The index is at 633 nm, from ε∞ in a finite field, with that spectrum's dispersion.", "check_against_measurements": {"summary": "Against measurements on dense films and bulk glasses of oxides and oxynitrides, this method's mean error, and its root-mean-square error in a change, were: density 1% low and 5% (45 cases); Young's modulus 18% low and 21% (29 cases); index 1% high and 3% (34 cases); dielectric constant κ 3% low and 37% (76 cases); Tauc gap 13% low and 23% (31 cases, and 1 with no value). Over amorphous materials of all sorts, they were 1% high and 2% for 50 bond lengths, and 1% high and 13% for 53 coordination numbers. No formation energy or thermal conductivity was compared.", "properties": {"density": {"bar": "met", "least_change_taken_as_resolved": "12%"}, "Young's modulus": {"bar": "missed, with an error in a change of 21% (23% among films), against a bar of 11% and 64% for predicting no change", "least_change_taken_as_resolved": "26%"}, "refractive index": {"bar": "missed, with an error in a change of 4.1% among films, against a bar of 3.5% and 19% for predicting no change", "least_change_taken_as_resolved": "7%"}, "dielectric constant κ": {"bar": "missed, with an error in a change of 37% (45% among films), against a bar of 15% and 90% for predicting no change", "least_change_taken_as_resolved": "45%"}, "Tauc gap": {"bar": "missed, with an error in a change of 23%, against a bar of 9% and 39% for predicting no change", "least_change_taken_as_resolved": "26%"}, "mean bond length": {"bar": "missed, with an error in a change of 2.7% among films, against a bar of 2% and 22% for predicting no change", "least_change_taken_as_resolved": "4%"}, "mean coordination number": {"bar": "missed, with an error in a change of 13% (15% among films), against a bar of 10% and 69% for predicting no change", "least_change_taken_as_resolved": "17%"}}}, "atoms_in_the_cell": {"N": 38, "O": 23, "Si": 38, "Sr": 4}, "density_g_per_cm3": 2.917, "youngs_modulus_gpa": 150.873, "mean_coordination": 4.238, "mean_bond_length_angstrom": 1.872, "formation_energy_ev_per_atom": -1.724, "bulk_modulus_gpa": 104.282, "shear_modulus_gpa": 59.924, "failures": [], "structure_from_the_learned_potential": {"cubic_cell_side_angstrom": 10.971, "positions_angstrom": {"N": [[9.1, 7.047, 10.851], [8.151, 9.502, 3.453], [6.404, 6.406, 10.512], [0.105, 10.906, 5.624], [0.987, 1.174, 1.405], [0.317, 4.742, 7.432], [10.97, 9.11, 3.256], [4.961, 3.135, 2.181], [6.26, 0.407, 2.859], [6.219, 10.906, 5.499], [1.603, 2.246, 6.192], [0.879, 7.101, 0.877], [10.694, 4.857, 10.398], [8.137, 4.584, 6.211], [7.613, 2.307, 4.129], [8.159, 8.573, 8.696], [2.331, 7.787, 7.66], [7.522, 4.482, 1.853], [2.415, 3.062, 8.503], [7.334, 7.063, 2.196], [3.882, 0.582, 7.689], [9.014, 0.17, 7.726], [6.072, 10.358, 8.252], [5.98, 8.48, 4.103], [2.124, 9.574, 1.326], [9.347, 0.646, 2.53], [5.279, 1.117, 10.377], [3.77, 7.004, 5.182], [9.563, 4.357, 4.018], [2.964, 4.803, 6.751], [0.905, 0.63, 8.271], [6.262, 6.888, 6.529], [7.367, 1.95, 1.098], [3.11, 4.642, 3.827], [4.389, 9.096, 6.301], [8.877, 2.957, 8.545], [2.051, 5.658, 9.508], [9.658, 2.252, 5.975]], "O": [[4.951, 2.003, 4.611], [7.889, 10.964, 10.159], [2.896, 5.086, 1.133], [9.959, 3.04, 1.661], [10.865, 9.136, 7.553], [4.489, 5.272, 9.105], [3.897, 9.85, 9.955], [8.801, 5.895, 8.352], [5.839, 3.779, 10.757], [10.825, 7.111, 8.846], [8.305, 7.024, 4.782], [3.687, 0.763, 2.273], [9.925, 5.713, 1.948], [0.298, 2.083, 3.837], [6.421, 5.388, 4.294], [6.7, 4.51, 8.424], [10.057, 9.325, 1.093], [3.335, 7.57, 0.075], [1.353, 9.024, 9.83], [5.032, 5.747, 2.186], [1.998, 10.772, 3.717], [1.721, 8.626, 5.15], [7.066, 2.044, 6.718]], "Si": [[10.44, 6.112, 0.476], [3.879, 4.526, 2.364], [4.747, 0.134, 9.174], [0.41, 5.416, 8.978], [6.388, 3.332, 1.208], [10.728, 10.75, 7.364], [6.567, 10.138, 4.018], [7.843, 10.186, 8.632], [2.142, 0.228, 2.125], [5.285, 7.809, 5.564], [0.991, 8.318, 8.411], [2.907, 8.191, 6.205], [9.575, 9.935, 2.589], [7.626, 6.714, 0.552], [5.115, 10.558, 6.806], [10.723, 1.738, 2.355], [4.872, 1.589, 2.998], [7.592, 7.938, 3.619], [0.899, 9.89, 4.516], [6.452, 1.648, 5.262], [8.66, 1.826, 7.337], [6.818, 0.986, 10.8], [9.257, 4.323, 2.416], [2.273, 1.443, 7.69], [0.187, 1.658, 5.388], [2.282, 6.245, 0.136], [8.245, 4.395, 7.959], [6.566, 5.601, 2.711], [0.561, 8.712, 1.573], [7.267, 5.925, 5.627], [3.416, 5.341, 5.249], [7.767, 1.324, 2.686], [1.587, 3.715, 7.026], [9.054, 7.295, 9.129], [5.957, 4.997, 9.737], [3.115, 4.671, 8.555], [2.693, 9.095, 10.718], [8.748, 3.375, 5.052]], "Sr": [[5.383, 7.849, 8.736], [10.907, 2.324, 10.069], [3.82, 7.925, 2.696], [10.559, 6.158, 5.407]]}}, "structure_relaxed_by_dft": {"cubic_cell_side_angstrom": 10.968, "positions_angstrom": {"N": [[9.114, 7.065, 10.82], [8.143, 9.495, 3.439], [6.389, 6.465, 10.525], [0.097, 10.911, 5.626], [0.985, 1.148, 1.413], [0.327, 4.714, 7.429], [0.006, 9.111, 3.258], [4.964, 3.113, 2.168], [6.263, 0.414, 2.849], [6.211, 10.899, 5.484], [1.608, 2.238, 6.186], [0.88, 7.091, 0.874], [10.668, 4.853, 10.383], [8.115, 4.581, 6.21], [7.614, 2.301, 4.134], [8.147, 8.557, 8.666], [2.367, 7.776, 7.694], [7.538, 4.432, 1.907], [2.444, 3.047, 8.497], [7.353, 7.059, 2.188], [3.886, 0.583, 7.679], [9.005, 0.164, 7.718], [6.068, 10.354, 8.241], [5.96, 8.479, 4.079], [2.125, 9.559, 1.335], [9.355, 0.645, 2.544], [5.288, 1.157, 10.35], [3.746, 7.006, 5.188], [9.562, 4.369, 4.03], [2.984, 4.796, 6.761], [0.895, 0.638, 8.263], [6.225, 6.886, 6.521], [7.381, 1.938, 1.084], [3.134, 4.649, 3.822], [4.377, 9.104, 6.286], [8.842, 2.951, 8.556], [2.043, 5.634, 9.507], [9.656, 2.26, 5.981]], "O": [[4.947, 1.993, 4.609], [7.868, 10.922, 10.153], [2.91, 5.107, 1.136], [9.973, 3.043, 1.672], [10.878, 9.13, 7.545], [4.488, 5.285, 9.129], [3.904, 9.871, 9.965], [8.841, 5.902, 8.301], [5.875, 3.818, 10.781], [10.847, 7.107, 8.832], [8.281, 7.027, 4.794], [3.684, 0.753, 2.279], [9.913, 5.719, 1.941], [0.3, 2.095, 3.839], [6.411, 5.396, 4.284], [6.711, 4.573, 8.451], [10.061, 9.333, 1.087], [3.332, 7.573, 0.045], [1.349, 9.047, 9.83], [5.056, 5.722, 2.17], [2.009, 10.754, 3.735], [1.697, 8.623, 5.185], [7.061, 2.035, 6.712]], "Si": [[10.43, 6.105, 0.47], [3.896, 4.509, 2.356], [4.753, 0.15, 9.165], [0.405, 5.4, 8.968], [6.407, 3.323, 1.221], [10.719, 10.743, 7.365], [6.56, 10.134, 4.001], [7.832, 10.171, 8.612], [2.145, 0.209, 2.139], [5.266, 7.815, 5.543], [1.009, 8.323, 8.412], [2.9, 8.195, 6.22], [9.576, 9.932, 2.591], [7.625, 6.833, 0.528], [5.11, 10.558, 6.795], [10.728, 1.735, 2.358], [4.87, 1.581, 2.992], [7.579, 7.933, 3.617], [0.892, 9.885, 4.53], [6.451, 1.641, 5.252], [8.652, 1.822, 7.338], [6.826, 0.995, 10.776], [9.262, 4.326, 2.426], [2.276, 1.441, 7.685], [0.186, 1.663, 5.389], [2.278, 6.243, 0.122], [8.24, 4.399, 7.959], [6.591, 5.586, 2.696], [0.563, 8.7, 1.57], [7.238, 5.921, 5.632], [3.426, 5.338, 5.256], [7.778, 1.33, 2.684], [1.606, 3.706, 7.021], [9.074, 7.297, 9.098], [5.96, 5.038, 9.766], [3.123, 4.665, 8.564], [2.693, 9.107, 10.719], [8.744, 3.379, 5.051]], "Sr": [[5.329, 7.839, 8.716], [10.871, 2.304, 10.087], [3.735, 7.798, 2.691], [10.5, 6.146, 5.478]]}}, "run_times": ["melt and quench on the learned potential PET-MAD-S 1.6 (with VASP's single points, to correct its pressure), 6 runs (98 to 103 atoms): 4,886 to 5,483 s each on 4 vCPUs (AMD EPYC).", "r²SCAN+rVV10 relaxation in VASP, 6 runs (98 to 103 atoms): 187 to 1,903 s each on 16 vCPUs (AMD EPYC, Intel Xeon).", "r²SCAN response to a field in VASP, 4 runs (98 to 102 atoms): 1,285 to 1,693 s each on 16 vCPUs (AMD EPYC).", "r²SCAN+rVV10 force constants in VASP, 4 runs (98 to 102 atoms): 441 to 693 s each on 16 vCPUs (AMD EPYC, Intel Xeon).", "r²SCAN+rVV10 elastic constants in VASP, 6 runs (98 to 103 atoms): 539 to 1,366 s each on 16 vCPUs (AMD EPYC, Intel Xeon).", "HSE06 levels in VASP, 4 runs (98 to 102 atoms): 139 to 166 s each on 16 vCPUs (AMD EPYC).", "r²SCAN optical spectrum in VASP, 4 runs (98 to 102 atoms): 589 to 737 s each on 16 vCPUs (AMD EPYC, Intel Xeon).", "r²SCAN response to a field in VASP (again, by damped steps, as the Born charges had missed their sum rule) (98 atoms): 1,887 s on 16 vCPUs (AMD EPYC)."]}